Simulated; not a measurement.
{"step": "MoCp2Cl2* → Mo(cyclo[CCHCHCHCH])CpCl2* + H*", "covered_by": "B*, 42 in the cell, or 24.0 a nm²", "abbreviations": {"Cp": "cyclopentadienyl, C5H5"}, "face": "Mo(110)", "about": "Part of a network of reactions for the thermal atomic layer deposition of Mo on itself. The slab was cut from the crystal at rev-vdW-DF2's lattice (a = 3.149 Å), and is 6.7 Å thick, with its lowest 50% of atoms held. In rev-vdW-DF2's tests of this slab with Cl, CO and an adatom, a finer k-mesh than the energies' moved an energy of adsorption by up to 0.03 eV (1.5%), a wider cell (where the site was the same) by 0.02 eV (0.8%), and more held layers by 0.02 eV (0.9%), where the percentages are of those energies' mean size. ", "method": "Plane-wave PAW DFT in our DFT code. rev-vdW-DF2 made the structures and vibrations, from starts that learned potentials proposed, and r²SCAN+rVV10, optB88-vdW and RPBE are single points on those structures. optB88-vdW is close kin to rev-vdW-DF2, so their agreement shows little. RPBE has no dispersion, so it binds large fragments too weakly, to the slab and to each other. A star marks what is adsorbed. Energies are electronic, with no zero-point energy unless they say so. PET-MAD ran with D3 dispersion. The slab is Mo100, with its lowest 50 atoms held, in a cell of 1.75 nm² by 27.5 Å, with a dipole correction. Its k-mesh is 2×2 shifted for structures and 3×3 for energies, which are extrapolated from a Gaussian smearing of 0.2 eV. Each energy had a search for lower electronic states. rev-vdW-DF2's also tested for a magnet, and the other methods have spin only where it found one. In a bond or a structure the slab's atoms are marked (s) and the layer's (l), and z is from the slab's highest atom under the layer alone. Atoms count as bonded within 1.22 times the sum of their covalent radii plus 0.1 Å, and hollows of different stacking aren't told apart. Wavenumbers are with the slab held still, so by the reduced mass the stretch of a bond to one of its atoms is too low, by up to about half where that atom is much the lighter. The layer is held still too, so the stretch of a heavy atom's bond to one of its light atoms can be several times too low. The layer serves as the surface. Its atoms stay near their places in the lowest arrangement found in which all touch the slab, and none of the slab's moves by over about 1.8 Å. Each energy is taken against that layer alone. Whatever the equation names is added to the whole layer. Whether such a layer would form, or last at a process's temperature, isn't tested here. Each reactant and product is at its lowest found, in a cell of its own with the whole layer. But MoCp2Cl2* was sought by landing the free molecule, so a lower form may lie behind a barrier. A path may pass through such a form, and the values still count from the given one.", "the_layer_alone_in_rev-vdW-DF2": {"copies_by_their_bonds": {"B to 3 Mo": 34, "B to 4 Mo": 5, "B to 1 Mo": 3}, "contacts_of_bonding_length_between_copies": {"B–B": 69}}, "search": "The learned potential PET-MAD began 18 scans and 40 guesses with the bonds half made, and refined the lowest. DFT tried 4 of its lowest paths, and a lower one may exist. Moves between sites are taken to be faster than the step.", "known_errors": ["Against 15 barriers of small molecules on Ru, Rh, Ir and NiAl, derived from measurements (three are those of functionals that match molecular beams, one of them RPBE), the mean absolute error was 0.41 eV (46% of the mean size) in rev-vdW-DF2, 0.50 (55%) in r²SCAN+rVV10, 0.35 (39%) in optB88-vdW and 0.16 (18%) in RPBE. On average rev-vdW-DF2 put the 7 from the gas 0.56 eV (77%) too low, the 5 splittings on the surface 0.29 eV (31%) too low and the 3 recombinations 0.28 eV (22%) too high. In rev-vdW-DF2, 29 differences between them of over 0.2 eV (0.87 on average) were 58% off, and 86% had the right sign. So rev-vdW-DF2 missed our pass mark (0.2 eV and 25%, with differences under 50% off and 85% right in sign). RPBE met it. Trends between faces are barely tested. No measured case had a halogen, a precursor or a large ligand, or was on Mo or a silicide.", "In all 26 whole reactions that were checked against tabulated enthalpies (of metal halides, carbonyls and RuO₄), all four methods put the way from the gaseous precursor to the film too far uphill, by a mean 1.6 to 1.9 eV a molecule (47% to 57% of the mean size). Their spread doesn't show this error, and how it's shared among the steps is unknown.", "That check is of clean faces. Among spectators only two values were checked, water's binding among O on Ru and CO's barrier to burning among O on Rh (with 0.44 of a layer, against the measured 0.5), and the mean absolute error was 0.18 eV (20% of the mean size) in rev-vdW-DF2, 0.33 (37%) in r²SCAN+rVV10, 0.18 (21%) in optB88-vdW and 0.27 (30%) in RPBE. These are too few for a pass.", "A lower arrangement may exist. A fragment that is no step's reactant has seldom had such a start.", "Of 161 random states and tops on covered faces, a search twice as long from another seed found one lower by over 0.1 eV for 29 (18%), by 1.12 eV at most, and only a higher one for 25. It found one for 1 of the 2 that had none.", "In 14 random cases with no spin in the narrower cells, VASP's r²SCAN+rVV10 gave the saddles' heights over their two ends within 0.008 eV of this program's on average (1.0% of their mean size), and 0.04 eV at worst."], "outcome": "The top is a saddle that was converged on DFT's forces, with a negative curvature along its mode. DFT relaxations from its two sides gave the structures before and after it. Those could stop at 0.05 eV/Å, so either may be a shelf and no true minimum.", "top_above_the_reactants_eV": {"covered": {"rev-vdW-DF2": 1.48, "r²SCAN+rVV10": 1.55, "optB88-vdW": 1.5, "RPBE": 1.37, "range": "0.18 eV, 12% of their mean size (0.07 eV without RPBE)"}, "clean": {"rev-vdW-DF2": 0.02, "r²SCAN+rVV10": 0.02, "optB88-vdW": 0.03, "RPBE": 0.03}}, "top_above_the_free_molecule_eV": {"covered": {"rev-vdW-DF2": -0.53, "r²SCAN+rVV10": -0.57, "optB88-vdW": -0.63, "RPBE": 0.71, "range": "1.34 eV, 220% of their mean size (0.10 eV without RPBE)", "signs": "differ, but only by RPBE's"}, "clean": {"rev-vdW-DF2": -3.26, "r²SCAN+rVV10": -3.59, "optB88-vdW": -3.06, "RPBE": -0.89}}, "rise_of_the_top_from_the_clean_face_eV": {"rev-vdW-DF2": 2.73, "r²SCAN+rVV10": 3.02, "optB88-vdW": 2.43, "RPBE": 1.61, "range": "1.41 eV, 58% of their mean size (0.59 eV without RPBE)", "signs": "agree"}, "rates": {"about": "By transition-state theory, at kT/h over the highest in free energy of the top and the two sides, with no tunnelling, diffusion or count of equivalent paths. Where two fragments meet, a constant is per site, and is to be multiplied by both coverages. The adsorbate's atoms vibrate harmonically on a rigid slab, with imaginary modes and those under 50 cm⁻¹ raised to that, which understates the entropy of what is loosely bound. They leave out the layer's own vibrations and the entropy of its arrangements. The products apart have no energy here, so no rise to them is counted.", "°C": [200, 300, 400], "forward": {"rev-vdW-DF2_zero_point_change_to_the_top_eV": -0.16, "rev-vdW-DF2_prefactor_over_the_top_at_300_°C_per_s": "5.3e+12", "log10_rate_constant_per_s": {"rev-vdW-DF2": [-1.4, 1.1, 2.9], "r²SCAN+rVV10": [-2.1, 0.5, 2.4], "optB88-vdW": [-1.6, 1.0, 2.8], "RPBE": [-0.2, 2.1, 3.8], "range": [1.9, 1.6, 1.4], "range_without_RPBE": [0.7, 0.6, 0.5]}}, "from_the_gas": {"about": "Of an ideal gas that is trapped at every collision, and then either leaves or takes this step, on 15 sites a nm².", "collisions_per_site_and_s_at_10_Pa": [4700.0, 4300.0, 3900.0], "log10_chance_per_collision": {"rev-vdW-DF2": [0.0, -0.4, -0.8], "r²SCAN+rVV10": [0.0, -0.2, -0.6], "optB88-vdW": [0.0, -0.1, -0.3], "RPBE": [-12.3, -11.0, -10.1], "range": [12.3, 10.9, 9.8], "range_without_RPBE": [0.0, 0.3, 0.5]}}}, "in_rev-vdW-DF2": {"apart": {"MoCp2Cl2*": "Cl to 1 B", "H*": "H to 1 B"}, "along_the_path": {"before": {"eV_against_the_top_on_the_structures_mesh": 0.0, "parting_C8–H9_Å": 1.3, "bonded": "C to 1 B; Cl to 1 B"}, "top": {"eV_against_the_top_on_the_structures_mesh": 0.0, "parting_C8–H9_Å": 1.38, "bonded": "C to 1 B; Cl to 1 B"}, "after": {"eV_against_the_top_on_the_structures_mesh": -1.39, "parting_C8–H9_Å": 2.65, "bonded": "C to 1 B; Cl to 1 B"}}, "at_the_top": {"bonds_to_the_slab_Å": {"C8–B(l)": [1.61], "Cl23–B(l)": [1.95]}, "own_bonds_Å": {"Mo1–C2": 2.35, "C2–C4": 1.44, "C4–C6": 1.38, "Mo1–C8": 2.36, "C6–C8": 1.49, "Mo1–H9": 1.8, "C8–H9": 1.38, "Mo1–C10": 2.16, "C2–C10": 1.43, "C8–C10": 1.48, "Mo1–C12": 2.31, "Mo1–C14": 2.34, "C12–C14": 1.43, "Mo1–C16": 2.39, "C14–C16": 1.43, "Mo1–C18": 2.37, "C16–C18": 1.41, "Mo1–C20": 2.31, "C12–C20": 1.43, "C18–C20": 1.43, "Mo1–Cl22": 2.41, "Mo1–Cl23": 2.59}, "bader_charge_e": -0.48, "bader_charges_e": {"Mo1": 1.47, "C2": -0.13, "C4": -0.03, "C6": -0.05, "C8": -0.57, "C10": -0.18, "C12": -0.12, "C14": -0.13, "C16": -0.08, "C18": -0.1, "C20": -0.13, "Cl22": -0.56, "Cl23": -0.56}, "work_function_eV": {"the_layer_alone": 5.47, "with_it": 4.41}, "moment_of_the_cell_μB": 0.89, "wavenumbers_cm-1": "140i 32 39 44 51 74 105 117 142 158 183 198 214 244 264 284 295 321 342 361 389 479 572 587 614 673 769 783 805 810 818 823 834 839 848 863 902 906 922 978 1001 1004 1015 1035 1048 1052 1061 1113 1120 1141 1252 1254 1332 1349 1357 1369 1413 1424 1454 1685 3104 3109 3119 3126 3142 3150 3154 3167 3174", "structure_Å": "Mo1 0.00 0.00 5.32; C2 -0.50 -2.13 6.17; H3 0.09 -2.50 7.01; C4 -1.92 -1.86 6.19; H5 -2.54 -1.85 7.09; C6 -2.33 -1.52 4.93; H7 -3.32 -1.18 4.62; C8 -1.17 -1.57 4.00; H9 -0.84 -0.25 3.75; C10 -0.06 -2.10 4.81; H11 0.86 -2.51 4.41; C12 -1.83 1.32 5.84; H13 -2.84 0.95 5.73; C14 -1.03 1.23 7.02; H15 -1.31 0.79 7.97; C16 0.20 1.90 6.75; H17 1.04 1.98 7.43; C18 0.19 2.36 5.41; H19 1.00 2.86 4.89; C20 -1.07 1.98 4.83; H21 -1.40 2.22 3.82; Cl22 2.10 -0.43 6.42; Cl23 1.73 0.31 3.41; B(l) -1.32 -1.76 2.41; B(l) 1.60 -0.38 1.59"}}, "notes": ["MoCp2Cl2* is bound differently on the clean face (Mo to 1 Mo; C to 2 Mo (×2); C to 1 Mo (×3); H to 1 Mo; Cl to 2 Mo; Cl to 1 Mo), so the two faces' values are of unlike states.", "MoCp2Cl2* is taken as it lands from the gas, with no full bond from its Mo to the slab. A form with one may be much lower, and may be the one in which it lands on another face.", "Past the top further bonds part, to give MoH(cyclo[CCHCHCHCH])CpCl* + Cl*, so the path doesn't end at the equation's products.", "The two faces' tops are bound in unlike ways, so their difference includes a change of path."], "doubts": ["Some of these results are doubtful; see the notes after them."], "notes_on_the_results": {"doubts": ["In rev-vdW-DF2 1 of 5 starts of MoCp2Cl2* on the clean face didn't stay as they were. The lowest of those became Mo(cyclo[CCHCHCHCH])CpCl* + Cl* + H*, 3.15 eV below the given state, which may be short-lived.", "On PET-MAD 28 of 64 starts of MoCp2Cl2* on the clean face broke up, so it may split as it lands. Its state is only the lowest that stayed whole."]}, "run_times": ["a search for a fragment's layers with the learned potential PET-MAD (142 atoms): 2,885 s on 16 vCPUs (AMD EPYC).", "anneals by molecular dynamics, and relaxations with a learned potential, and not DFT (142 atoms): 61 s on one shared H100.", "relaxations with a learned potential, and not DFT (142 atoms): 2 s on one shared H100.", "rev-vdW-DF2 relaxation of a slab in our DFT code, 4 runs (142 atoms): 243 to 473 s each on 16 vCPUs (AMD EPYC).", "rev-vdW-DF2 single point on a slab in our DFT code, with a search for lower electronic states, 2 runs (142 atoms): 99 to 507 s each on 16 vCPUs (AMD EPYC).", "a search for a fragment's poses with the learned potential PET-MAD (165 atoms): 1,593 s on 16 vCPUs (AMD EPYC).", "a search for a step's saddles with the learned potential PET-MAD (165 atoms): 5,152 s on 16 vCPUs (Intel Xeon).", "rev-vdW-DF2 search for a saddle and its ends in our DFT code, with the learned potential PET-MAD choosing the steps (165 atoms): 21,694 s on 16 vCPUs (AMD EPYC).", "a run of our DFT code that needed more memory (142 atoms): 368 s on 16 vCPUs (AMD EPYC).", "rev-vdW-DF2 single point on a slab in our DFT code, with a search for lower electronic states, 2 runs (142 to 165 atoms): 405 to 698 s each on 32 vCPUs (AMD EPYC, Intel Xeon).", "r²SCAN+rVV10 single point on a slab in our DFT code, with a search for lower electronic states (142 atoms): 422 s on 16 vCPUs (AMD EPYC).", "optB88-vdW single point on a slab in our DFT code, with a search for lower electronic states (142 atoms): 166 s on 16 vCPUs (AMD EPYC).", "RPBE single point on a slab in our DFT code, with a search for lower electronic states (142 atoms): 144 s on 16 vCPUs (AMD EPYC).", "r²SCAN+rVV10 single point on a slab in our DFT code, with a search for lower electronic states (165 atoms): 388 s on 32 vCPUs (AMD EPYC).", "optB88-vdW single point on a slab in our DFT code, with a search for lower electronic states (165 atoms): 270 s on 32 vCPUs (AMD EPYC).", "RPBE single point on a slab in our DFT code, with a search for lower electronic states (165 atoms): 507 s on 32 vCPUs (Intel Xeon).", "rev-vdW-DF2 force constants of an adsorbate by finite differences in our DFT code, 4 runs (165 atoms): 2,930 to 6,809 s each on 16 vCPUs (AMD EPYC, Intel Xeon)."]}